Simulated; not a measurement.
{"formula": "CaV2O4", "space_group": "P1", "property": "band gap", "method": {"name": "HSE06, without phonons or spin–orbit coupling", "program": "dft", "known_error": "In our tests on seven magnetic oxides of Ti or V, HSE06's gap was 0.9 to 2.2 eV wider than the measured one."}, "notes": ["Whether the gap is direct is judged in the zone of the magnetic cell, which is twice as large as the crystal's primitive cell and folds its bands.", "HSE06 can hold up moments and open a false gap in a compound that is really a metal, as many with one d electron or a mixed valence are.", "The remaining notes are on the crystal's structure and ground state.", "r²SCAN+U can choose the wrong magnetic order, or give one to a crystal that really has none.", "With a U, an order of the d orbitals can distort a crystal far more than it really does."], "caution": "The crystal's structure or ground state is in some doubt; see the notes after the results.", "values": {"band_gap_eV": 2.16, "gap_type": "indirect, but nearly direct", "least_direct_gap_eV": 2.18, "sizes_of_the_largest_moments_within_atomic_spheres_μB": {"V": 1.52}}, "measured": ["Measured on CaV2O4 (calcium ferrite type, Pnma): optical gap 0.07 eV (polycrystal, onset of interband conductivity, optical conductivity).", "Measured on CaV2O4 (calcium ferrite type, Pnma): optical gap 0.07 eV (polycrystal, optical conductivity).", "Measured on CaV2O4 (Pnma): optical gap 0.07 eV (onset of optical conductivity, optical conductivity from reflectivity).", "Measured on CaV2O4 (monoclinic distorted CaFe2O4-type, P21/c): ordered moment 1.01 μB (single crystal, for V, 6 K, single-crystal neutron diffraction).", "Measured on CaV2O4 (low-temperature monoclinic distorted CaFe2O4 type, P21/c): ordered moment 1.3 μB (single crystal, for V, 4.2 K, zero-field 51V NMR).", "Measured on CaV2O4 (antiferromagnetic low-temperature phase, P21/c): ordered moment 1.06 μB (for V, neutron powder diffraction)."], "structure": {"cell": {"a": 6.159, "b": 6.165, "c": 15.444, "alpha": 89.7, "beta": 89.63, "gamma": 60.13}, "sites": [["Ca", "1a", 0, 0, 0], ["Ca", "1a", 0.0004, 0.9998, 0.372], ["Ca", "1a", 0.3346, 0.3338, 0.4211], ["Ca", "1a", 0.6653, 0.6649, 0.7128], ["Ca", "1a", 0.6694, 0.6696, 0.0881], ["Ca", "1a", 0.9986, 0.9992, 0.7532], ["V", "1a", 0.1705, 0.1747, 0.2072], ["V", "1a", 0.1764, 0.6583, 0.2068], ["V", "1a", 0.3249, 0.8362, 0.5419], ["V", "1a", 0.3329, 0.3322, 0.6635], ["V", "1a", 0.335, 0.3338, 0.041], ["V", "1a", 0.4972, 0.4974, 0.8791], ["V", "1a", 0.4979, 0.9939, 0.8792], ["V", "1a", 0.6592, 0.1724, 0.2066], ["V", "1a", 0.6681, 0.667, 0.3307], ["V", "1a", 0.8346, 0.834, 0.5422], ["V", "1a", 0.8374, 0.3238, 0.542], ["V", "1a", 0.9936, 0.4992, 0.8793], ["O", "1a", 0.0014, 0.0009, 0.1474], ["O", "1a", 0.0559, 0.4883, 0.1302], ["O", "1a", 0.1456, 0.7054, 0.476], ["O", "1a", 0.148, 0.1459, 0.4757], ["O", "1a", 0.188, 0.6115, 0.9561], ["O", "1a", 0.1894, 0.1921, 0.9512], ["O", "1a", 0.3315, 0.3312, 0.7883], ["O", "1a", 0.3345, 0.3336, 0.2746], ["O", "1a", 0.3379, 0.8242, 0.279], ["O", "1a", 0.3621, 0.8128, 0.8162], ["O", "1a", 0.4614, 0.0564, 0.1296], ["O", "1a", 0.4915, 0.4634, 0.1321], ["O", "1a", 0.502, 0.9914, 0.615], ["O", "1a", 0.5042, 0.5036, 0.6134], ["O", "1a", 0.6111, 0.1863, 0.9561], ["O", "1a", 0.6616, 0.6629, 0.9485], ["O", "1a", 0.6665, 0.6644, 0.4573], ["O", "1a", 0.7061, 0.145, 0.4762], ["O", "1a", 0.8132, 0.3626, 0.8162], ["O", "1a", 0.8157, 0.8163, 0.8159], ["O", "1a", 0.8246, 0.841, 0.2793], ["O", "1a", 0.8428, 0.3366, 0.2793], ["O", "1a", 0.9922, 0.5014, 0.6149], ["O", "1a", 0.9978, 0.9973, 0.6115]], "relaxed_in": "r²SCAN+U (U = 1 eV on V)", "starting_structure": "a calculated one from the Materials Project"}, "ground_state": {"method": "r²SCAN+U", "program": "dft", "energy_above_hull_meV_per_atom": 107, "band_gap_eV": 0.75, "magnetic_order": "antiferromagnetic", "kind_of_order_is_decided_in_this_method": false}, "notes_on_the_results": {"notes": ["The remaining notes are on the crystal's structure and ground state.", "The crystal's relaxation began in space group P3m1 with 42 atoms in the primitive cell, and didn't keep that symmetry.", "The crystal lies 107 meV per atom above another structure of this formula, one from the Materials Project in space group P2_1/c.", "The magnetic order is undecided, since the lowest states are too close to rank with confidence."]}, "run_times": {"this_property": ["HSE06 single point with band energies (84 atoms, 4 k-points, bands at 2 k-points, spin-polarised): 3.3 min on 32 vCPUs (AMD EPYC)."]}}